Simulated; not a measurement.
{"formula": "Ce2In", "space_group": "P6_3/mmc", "property": "magnetic moments under pressure", "method": {"name": "r²SCAN, from cells of slightly less and more volume with the shape and atoms relaxed, at 0 K", "program": "dft", "known_error": "In our tests of r²SCAN on three strongly magnetic metals, the net moment's fall with pressure was within 12% of the measured one in two of them, but three times too small in YFe₂, and in 29 crystals whose d ln m/d ln V was 1 or more, another meta-GGA found no magnetic order in half, and typically differed by a factor of two in the rest."}, "notes": ["The remaining notes are on the crystal's structure and ground state.", "r²SCAN leaves the 4f electron of trivalent Ce at the Fermi level, which can make an insulator a metal. A partly filled 4f shell has several states in r²SCAN, and a calculation can end in one that is up to 0.1 eV per atom above the lowest.", "r²SCAN can give a metal moments that are too large, or that the real one lacks, and can choose the wrong order."], "caution": "Some of these results are doubtful; see the notes after them.", "structure": {"cell": {"a": 5.582, "c": 6.751}, "sites": [["Ce", "2a", 0, 0, 0], ["Ce", "2c", "1/3", "2/3", 0.25], ["In", "2d", "1/3", "2/3", 0.75]], "relaxed_in": "r²SCAN", "starting_structure": "a calculated one from the Materials Project"}, "values": {"log_moment_slope_with_log_volume": null, "hydrostatic_bulk_modulus_GPa": null}, "ground_state": {"method": "r²SCAN", "program": "dft", "energy_above_hull_meV_per_atom": 0, "magnetic_order": "ferromagnetic", "kind_of_order_is_decided_in_this_method": false}, "notes_on_the_results": {"notes": ["Under pressure the energy jumps in a strained cell, as it does where the electrons end in another state, so no slope is given.", "Its elastic constants didn't settle whether the structure is mechanically stable, and these results are for it with its symmetry kept.", "The remaining notes are on the crystal's structure and ground state.", "The magnetic order is undecided, since an order that lay near or below parallel spins in rougher runs has no final run on this structure.", "A distortion to a lower symmetry strains the crystal by up to 0.4% and shifts atoms by up to 0.03 Å, which is averaged out in the structure that is given."]}, "run_times": {"this_property": ["r²SCAN relaxation in a fixed cell, 4 runs (24 atoms, 140 k-points, spin-polarised): from 28 min (5 steps) to 41 min (6 steps) on 16 vCPUs (AMD EPYC), summing to 2.1 h.", "r²SCAN relaxation in a fixed cell, 2 runs (24 atoms, 140 k-points, spin-polarised): 46 min (4 steps) and 75 min (5 steps) on 32 vCPUs (AMD EPYC).", "r²SCAN relaxation in a fixed cell, with its SCF unconverged, 2 runs (24 atoms, 140 k-points, spin-polarised): 16 to 17 min each on 16 vCPUs (AMD EPYC).", "Together these used 108 vCPU-hours."]}}